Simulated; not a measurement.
{"formula": "RbTl3Br6", "space_group": "P2_1/c", "property": "spin–orbit splittings at the band edges", "method": {"name": "r²SCAN with spin–orbit coupling", "program": "dft", "known_error": "In our tests on 11 semiconductors with no atom heavier than tellurium, r²SCAN's split-off energies were typically 5% under the measured ones (in Carrier and Wei, arXiv:cond-mat/0403409), while its gaps are usually too narrow, and its spin splittings have had only one test against measurement (Sakano et al., arXiv:1205.3005)."}, "notes": ["The bands, and so the gap, were made self-consistent with spin–orbit coupling, with no atom moved.", "The crystal has an inversion, which with time reversal keeps every level twofold, so no band's spins are split.", "Coordinates of k are in the reciprocal axes of the conventional cell.", "The remaining notes are on the crystal's structure and ground state.", "The gap of a halide in r²SCAN+rVV10 is typically 25 to 35% too narrow, by our tests."], "structure": {"cell": {"a": 7.399, "b": 8.723, "c": 12.486, "beta": 120.08}, "sites": [["Rb", "2a", 0, 0, 0], ["Tl", "2d", 0.5, 0, 0.5], ["Tl", "4e", 0.1934, 0.0898, 0.7414], ["Br", "4e", 0.1434, 0.1549, 0.4587], ["Br", "4e", 0.2753, 0.7297, 0.4105], ["Br", "4e", 0.4282, 0.0804, 0.2691]], "relaxed_in": "r²SCAN+rVV10", "starting_structure": "a calculated one from the Alexandria database"}, "values": {"r²SCAN_gap_without_the_coupling_eV": 1.76, "r²SCAN_gap_with_the_coupling_eV": 1.74, "valence_top_at": "near k = (0.19, 0, 0.17)", "conduction_bottom_at": "zone-boundary point k = (0.5, 0.5, −0.5)", "valence_spin_splitting_meV": 0, "valence_spin_splitting_coefficient_α_eV_Å": 0, "conduction_spin_splitting_meV": 0, "conduction_spin_splitting_coefficient_α_eV_Å": 0}, "ground_state": {"method": "r²SCAN+rVV10", "program": "dft", "energy_above_hull_meV_per_atom": 31, "magnetic_order": "none"}, "notes_on_the_results": {"notes": ["Without the coupling, neither edge is a threefold level that lies clear of the other bands, so no split-off energy is given."]}, "run_times": {"this_property": ["r²SCAN single point (20 atoms, 12 k-points): 14 s on 4 vCPUs (Intel Xeon).", "r²SCAN single point (20 atoms, 60 k-points): 7 s on 16 vCPUs (AMD EPYC).", "r²SCAN single point with band energies, 3 runs (20 atoms, 12 k-points): from 5 s (bands at 20 k-points) to 9 s (bands at 45 k-points) on 16 vCPUs (AMD EPYC), summing to 21 s.", "r²SCAN+SOC single point with band energies (20 atoms, 12 k-points, with a search for the band edges over many further k-points): 17 s on 16 vCPUs (AMD EPYC).", "Together these used 13 vCPU-minutes."]}}